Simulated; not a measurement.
{"formula": "Tl6OSe2", "space_group": "C2/m", "property": "effective masses", "method": {"name": "r²SCAN+rVV10 without spin–orbit coupling or phonons, as the bare bands' conductivity masses, averaged over each edge's carriers at 300 K", "program": "The DFT code and BoltzTraP2 26.3.1", "known_error": "Our tests don't cover masses that fail their checks, or that are from a gap under 0.1 eV."}, "caution": "Some of these results are doubtful; see the notes after them.", "structure": {"cell": {"a": 13.3, "b": 4.065, "c": 9.444, "beta": 100.95}, "sites": [["Tl", "4i", 0.0402, 0, 0.2632], ["Tl", "4i", 0.3618, 0, 0.4173], ["Tl", "4i", 0.3735, 0, 0.0328], ["O", "2a", 0, 0, 0], ["Se", "4i", 0.2897, 0, 0.718]], "relaxed_in": "r²SCAN+rVV10", "starting_structure": "a calculated one from the Alexandria database"}, "values": {"electron_mass_mₑ": null, "hole_mass_mₑ": null}, "ground_state": {"method": "r²SCAN+rVV10", "program": "dft", "energy_above_hull_meV_per_atom": 38, "magnetic_order": "none"}, "notes_on_the_results": {"notes": ["Carrier masses, by BoltzTraP2 on the DFT code's bands in r²SCAN+rVV10 without spin–orbit coupling, whose gap is 0.07 eV. They are averaged over the carriers in all of a band edge's valleys at 300 K, with one relaxation time. Below, k is in the reciprocal axes of the conventional cell. The figures in these notes are only a guide, and aren't given as values.", "Electrons, whose edge lies at a point near k = (0.99, 0.42, −0.15): 0.18 mₑ at 16° from the normal to the ab plane, 0.28 along b and 0.70 at 16° from a, with a harmonic mean of 0.29. Within the layers the mass runs from 0.19 mₑ at 23° from [101] to 0.28 along b, with a harmonic mean of 0.23. Their density-of-states mass, with all bands and valleys, is 0.85 mₑ. At the edge's own wavevector, the next band lies 0.69 eV higher. Among the states within 0.1 eV of the edge, that vertical distance falls to about 0.27 eV.", "Holes, whose edge lies at the zone-boundary point k = (0, 0, 0.5): 0.13 mₑ at 15° from [101], 0.20 along b and 0.43 at 4° from [10−1], with a harmonic mean of 0.20. Within the layers the mass runs from 0.13 mₑ at 23° from [101] to 0.20 along b, with a harmonic mean of 0.16. Their density-of-states mass, with all bands and valleys, is 0.21 mₑ. At the edge's own wavevector, the next band lies 0.81 eV lower. Among the states within 0.1 eV of the edge, that vertical distance falls to about 0.67 eV.", "With a gap under 0.1 eV the masses are unsure, since a slight error in the levels could close it, or change a light mass greatly.", "The remaining notes are on the crystal's structure and ground state.", "In r²SCAN+rVV10, a gap as narrow as this crystal's is often half the real one, or less.", "Spin–orbit coupling takes the ground state's density of states at the Fermi level from 0.00 to 0.03 per eV per atom."]}, "run_times": {"this_property": ["r²SCAN+rVV10 single point with band energies, 6 runs (9 atoms, 108 k-points): from 7 s (bands at 273 k-points) to 24 s (bands at 320 k-points) on 16 vCPUs, summing to 94 s.", "r²SCAN+rVV10 single point with band energies (9 atoms, 108 k-points, bands at 1 k-point): 15 s on 4 vCPUs (Intel Xeon).", "BoltzTraP2, band interpolation and Boltzmann transport (9 atoms, 3 bands, 659 irreducible k-points): 25 s on 4 vCPUs (AMD EPYC).", "Together these used 28 vCPU-minutes."]}}